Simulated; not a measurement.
{"formula": "NiRh2Cu", "space_group": "Pmm2", "property": "relaxed structure and formation energy", "method": {"name": "r²SCAN", "program": "dft", "known_error": "On magnetic metals in our tests, it missed measured formation enthalpies by 0.08 eV per atom and volumes by 2% on average. Its competing phases and elements may have used any of our builds. Put on one zero, their energies agreed within 0.13 meV per atom in nine of ten, but about one magnetic run in fifty ended in another state."}, "notes": ["A learned potential took the relaxation's first steps, and DFT finished it. No distortion of lower symmetry was looked for, except any that an order of spins or orbitals brings, so the crystal may be unstable against one.", "The hull is built from a list of measured and predicted phases of these elements, in the same method. Most of those were relaxed by a learned potential and then loosely by DFT, which in a few left the potential's cell as it was.", "In our tests the cohesive energies of 22 transition metals missed by 0.4 eV per atom on average, and a compound carries its elements' errors in proportion.", "The states at the Fermi level are averaged over about 0.1 eV.", "A label such as Rh1 counts that element's sites, in the structure's order.", "The formation energy is relative to ferromagnetic fcc Ni, fcc Rh and fcc Cu.", "Our list of phases has no other structure of this formula, so none was compared.", "The calculation leaves out spin–orbit coupling, which is strong on Rh, and can change or remove the moments, and with them the order and any gap.", "r²SCAN can give a metal moments that are too large, or that the real one lacks, and can choose the wrong order."], "values": {"formation_energy_eV_per_atom": 0.068, "energy_above_hull_meV_per_atom": 69, "cohesive_energy_eV_per_atom": 4.79, "band_gap_eV": 0.0, "states_at_fermi_level_per_eV_per_atom": 1.16, "unenhanced_sommerfeld_coefficient_mJ_per_K2_per_mol_of_atoms": 2.73, "density_g_per_cm3": 10.8, "volume_Å3_per_atom": 12.61, "magnetic_order": "ferromagnetic", "kind_of_order_is_decided_in_this_method": true, "net_moment_μB_per_formula_unit": 2.21, "dimensions_of_bonding": 3, "is_polar": true, "nearest_neighbours_Å": {"Rh–Cu": 2.52, "Ni–Rh": 2.54}, "neighbours": {"Ni": "6 Rh (1 at 2.54, 4 at 2.61 and 1 at 2.65 Å), 4 Cu at 2.57 Å and 2 Ni at 2.65 Å [cuboctahedron]", "Rh1": "2 Ni at 2.54 and 2.65 Å, 4 Cu at 2.62 Å and 6 Rh (4 at 2.63 and 2 at 2.65 Å) [cuboctahedron]", "Rh2": "2 Cu at 2.52 and 2.66 Å, 4 Ni at 2.61 Å and 6 Rh (4 at 2.63 and 2 at 2.65 Å) [cuboctahedron]", "Cu": "6 Rh (1 at 2.52, 4 at 2.62 and 1 at 2.66 Å), 4 Ni at 2.57 Å and 2 Cu at 2.65 Å [cuboctahedron]"}, "lowest_mixture_of_other_formulas": [{"formula": "Rh", "share_of_atoms": 0.438}, {"formula": "Ni4Rh", "space_group": "I4/m", "share_of_atoms": 0.312, "formation_energy_eV_per_atom": -0.002, "structure_is_from": "Alexandria"}, {"formula": "Cu", "share_of_atoms": 0.25}], "energy_above_that_mixture_meV_per_atom": 69}, "structure": {"cell": {"a": 2.65, "b": 3.669, "c": 5.185}, "sites": [["Ni", "1a", 0, 0, 0], ["Rh", "1a", 0, 0, 0.4898], ["Rh", "1d", 0.5, 0.5, 0.749], ["Cu", "1d", 0.5, 0.5, 0.2355]], "relaxed_in": "r²SCAN", "before_relaxation": {"source": "a calculated one from the Alexandria database", "space_group": "Pmm2", "cell": {"a": 2.684, "b": 3.711, "c": 5.215}, "sites": [["Ni", "1a", 0, 0, 0], ["Rh", "1a", 0, 0, 0.4959], ["Rh", "1d", 0.5, 0.5, 0.7496], ["Cu", "1d", 0.5, 0.5, 0.2375]]}}, "run_times": {"relaxation_and_ground_state": ["The learned potential PET-OMat, first guess at the structure, which DFT may not use (4 atoms): 11 s on 4 vCPUs (AMD EPYC).", "r²SCAN single point, 11 runs: from 8 s (4 atoms, 880 k-points, light settings) to 71 s (8 atoms, 432 k-points, spin-polarised, light settings) on 4 vCPUs, summing to 4.4 min.", "r²SCAN single point, 11 runs (8 atoms, spin-polarised): from 14 s (432 k-points, light settings) to 47 s (2,432 k-points) on 16 vCPUs, summing to 5.0 min.", "r²SCAN relaxation, 8 runs: from 7 s (4 atoms, 700 k-points, spin-polarised, 6 steps) to 88 s (8 atoms, 2,432 k-points, spin-polarised, 4 steps) on 16 vCPUs, summing to 5.4 min.", "r²SCAN relaxation (4 atoms, 700 k-points, 6 steps): 27 s on 4 vCPUs (Intel Xeon).", "r²SCAN single point, 4 runs (8 atoms, 432 k-points, spin-polarised, light settings): 61 to 84 s each on 16 vCPUs (Intel Xeon), summing to 5.0 min.", "r²SCAN single point with band energies (4 atoms, 4,864 k-points, bands at 640 k-points, spin-polarised): 36 s on 16 vCPUs (Intel Xeon).", "Together these used 4.6 vCPU-hours."]}}